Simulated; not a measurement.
{"formula": "La5ScSe6", "space_group": "C2/m", "property": "Bader charges", "method": {"name": "r²SCAN+rVV10, with Bader's analysis of the density", "program": "our DFT code", "known_error": "In our tests on over 100 crystals, our DFT code's and VASP's mean charges of an element differed by 0.01 e in the median, and by about 0.3 e at most, in perchlorates, where our DFT code's match a calculation with all the electrons."}, "notes": ["A Bader charge is not an oxidation state: in a salt it's usually smaller, and in an alloy it also counts how the atoms share the space.", "Our own script averages the atoms' charges, and gives any maximum of the density on a bond between two like atoms of a non-metal or metalloid to those atoms.", "Electrons between the atoms, as in an electride, count as an atom's unless the density has a maximum there."], "structure": {"cell": {"a": 7.326, "b": 12.689, "c": 7.332, "beta": 109.63}, "sites": [["La", "2a", 0, 0, 0], ["La", "4g", 0, 0.3257, 0], ["La", "4h", 0, 0.1658, 0.5], ["Sc", "2d", 0, 0.5, 0.5], ["Se", "4i", 0.2679, 0, 0.7432], ["Se", "8j", 0.2344, 0.3432, 0.7347]], "relaxed_in": "r²SCAN+rVV10", "starting_structure": "a calculated one from the Alexandria database"}, "values": {"mean_charges_e": {"La": 1.51, "Sc": 1.64, "Se": -1.53}, "mean_basin_volumes_Å3": {"La": 23.4, "Sc": 12.4, "Se": 31.9}}, "ground_state": {"method": "r²SCAN+rVV10", "program": "our DFT code", "energy_above_hull_meV_per_atom": 40, "magnetic_order": "none"}, "run_times": {"this_property": ["Our DFT code, r²SCAN+rVV10 single point with Bader charges (12 atoms, 288 k-points): 31 s on 16 vCPUs (Intel Xeon)."]}}